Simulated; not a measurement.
{"formula": "AlO(OH)", "space_group": "Pnma", "property": "elastic stiffness", "method": {"name": "r²SCAN, from the stresses under strains of about 1% with the atoms relaxed, at 0 K", "program": "dft", "known_error": "In our tests of r²SCAN on semiconductors and insulators without moments, the bulk modulus was typically 6% from the measured one (167 crystals), and the shear modulus 4%, mostly too high (57)."}, "notes": ["The constants are the independent ones, in Voigt's notation, with x along a and y in the plane of a and b.", "The first three moduli are a polycrystal's, as Hill's means of Reuss's and Voigt's bounds, and they give the sound speeds and the Debye temperature. The hydrostatic bulk modulus is a single crystal's, in the limit of zero pressure. The minimum conductivity is Cahill's estimate of what vibrations alone would carry in the same solid fully disordered, at high temperature, and isn't the crystal's.", "An elastically stable crystal can still have unstable vibrations.", "The remaining notes are on the crystal's structure and ground state.", "The gap in r²SCAN is typically 20 to 30% too narrow, by our tests."], "structure": {"cell": {"a": 9.417, "b": 2.843, "c": 4.398}, "sites": [["Al", "4c", 0.1443, 0.25, 0.0466], ["O", "4c", 0.3014, 0.25, 0.7901], ["O", "4c", 0.4462, 0.25, 0.3035], ["H", "4c", 0.4114, 0.25, 0.0899]], "relaxed_in": "r²SCAN", "starting_structure": "a measured one from the Crystallography Open Database"}, "values": {"bulk_modulus_GPa": 155, "shear_modulus_GPa": 121, "young_modulus_GPa": 289, "poisson_ratio": 0.19, "elastically_stable": true, "elastic_constants_GPa": {"C11": 343, "C12": 95.3, "C13": 70.8, "C22": 401, "C23": 46.0, "C33": 256, "C44": 99.6, "C55": 121, "C66": 132}, "density_g_per_cm3": 3.38, "hydrostatic_bulk_modulus_GPa": 151, "bulk_modulus_bounds_GPa": [151, 158], "shear_modulus_bounds_GPa": [120, 123], "universal_anisotropy_index": 0.18, "bulk_over_shear_modulus": 1.27, "young_moduli_along_x_y_z_GPa": [306, 372, 239], "linear_compressibilities_along_x_y_z_per_TPa": [1.8, 1.71, 3.1], "longitudinal_sound_speed_km_per_s": 9.67, "transverse_sound_speed_km_per_s": 5.99, "mean_sound_speed_km_per_s": 6.6, "debye_temperature_K": 1011, "minimum_lattice_thermal_conductivity_W_per_m_K": 3.2}, "measured": ["The measured bulk modulus is 145.3 GPa, by ultrasonic interferometry (quoted by Huang et al., Frontiers in Earth Science, 2021).", "The measured isotropic shear modulus is 117.2 GPa, by Brillouin spectroscopy, on a single crystal (Jiang et al., Physics of The Earth and Planetary Interiors, 2008).", "Crystals usually soften as they warm, so a modulus that is measured at room temperature tends to lie below the true one at 0 K.", "Measured: bulk modulus 145.3 GPa (ultrasonics by Haussühl).", "Measured: density 3.38 g/cm³ (diaspore, X-ray density).", "Measured: density 3.4 g/cm³ (diaspore, α, 298 K).", "Measured: density 3.44 g/cm³ (diaspore, printed as specific gravity).", "Measured on AlHO2 (Pmn21): longitudinal speed of sound 10.04 km/s (single crystal, 295 K, Brillouin scattering).", "Measured on AlHO2 (Pmn21): transverse speed of sound 6.41 km/s (single crystal, 295 K, Brillouin scattering)."], "ground_state": {"method": "r²SCAN", "program": "dft", "energy_above_hull_meV_per_atom": 0, "magnetic_order": "none"}, "run_times": {"this_property": ["r²SCAN relaxation in a fixed cell for the elastic constants, 6 runs (16 atoms, 160 k-points): from 6 s (2 steps) to 14 s (5 steps) on 16 vCPUs, summing to 61 s.", "r²SCAN relaxation in a fixed cell for the elastic constants (16 atoms, 160 k-points, 5 steps): 3 s on one H100 GPU.", "Together these used 16 vCPU-minutes and 3 s of an H100."]}}